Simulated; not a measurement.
{"what": "Modifying a surface, as before an etch: added O, on diamond(111), with one H on each top C atom", "coverage": "1 O atom in the cell, which is 1.1 per nm², or 1/16 for each (1×1) cell of the unreconstructed face", "series": "The coverage changes, through 1, 2, 8 and 16 in the cell.", "method": "Plane-wave PAW DFT in our DFT code, with a smooth cutoff centred on 570 eV, a Γ-centred 3×3 mesh, a dipole correction, and Gaussian smearing of 0.02 eV, extrapolated to zero. Slabs and gases were relaxed in r²SCAN+rVV10. RPBE, rev-vdW-DF2 and HSE06 are single points on the r²SCAN+rVV10 structures and lattice, and of those only rev-vdW-DF2 has dispersion. The cell keeps the untreated lattice, so a modified layer can be strained. Energies have no zero-point, thermal or spin–orbit terms, and none is a barrier. Each slab's energy had a search for lower electronic states, spin-polarised ones included (a lighter one in HSE06). Each gas is the lowest of a few shapes, in each functional's own lowest spin, which needn't be the measured ground state.", "starting_surface": "C₉₆H₃₂, over 87.7 Å². The slab was cut from the bulk crystal, with 3 bilayers and an H-capped back. The lowest bilayer and its H are held.", "search": "Basin hopping with short anneals, on the learned potentials PET-MAD-XS and PET-MAD-S (1.6), which have no spin, tried 3,481 structures, with the added atoms on the surface, in its bonds and beneath it. The surface's own atoms could move, but none was added or lost. A structure didn't count if a molecule had come off, if two like added atoms had bonded, if one lay among the held atoms, or if it stood over 6 Å above the starting top. DFT calculated 1 of them and relaxed 1, with PET-MAD-S choosing the optimiser's steps. The lowest in this cell needn't be the real surface's form, nor one that it can reach.", "known_errors": "This kind's check against measurements passed for structures, and missed for energies and levels. In r²SCAN+rVV10, 25 bond lengths of adatoms on metals, Si and Ge were off by a mean 1.3% (0.03 Å), and the commonest site was right in all 30 layers, though for I on Ni(100) the lowest structure was a rebuilt one, and not the measured overlayer. It overbound H, O, Cl and I on metals by a mean 12% of the bond to the free atom (0.41 eV in 14 cases, against a mark of 8%), and by 28% in the four with a halogen. On those 14, rev-vdW-DF2 erred by 12% and RPBE by 5%. They take the lowest calculated coverage, which can be below the measured one. In r²SCAN+rVV10, eight changes of a work function, ionisation energy or electron affinity were off by a mean 38% (0.51 eV, against a mark of 25%), and 11 of 12 measured signs were right. The largest error was 87% (2.6 eV), for O on diamond, where the search found a rebuilt layer that the real surface needn't have. No binding energy was checked on a semiconductor. Against nine measured enthalpies of reactions among main-group gases, the bare electronic energies were off by a mean 2% (0.16 eV) in r²SCAN+rVV10, 8% in RPBE, 5% in rev-vdW-DF2 and 2% in HSE06. Against four of tungsten's fluorides, which also lack spin–orbit coupling, r²SCAN+rVV10 overbound by a mean 7% (0.9 eV). Removal energies haven't been checked against measurements, and aren't etch rates. They can jump by several eV between coverages, with how well the hole heals. Of about 1,600 whose remaining atoms another calculation also reached, a fifth were over 10% lower with the rest in its lowest known form. RPBE's removal energies can be far below the others'. In one test each on Si, TiN and HfO₂, relaxing the slabs in RPBE at its own volume raised them by 1, 5 and 19% (up to 0.65 eV), which closed under a fifth of that difference. A second search, twice as hard and from another seed, ended over 0.05 eV a cell above or below the first in 3 of 78 plain overlayers, and in 33 of 76 rebuilt layers. Those 33 differed by a median 3% of the mean reaction energy (0.04 eV), and four by over 10%. On the same structures and one k-point, VASP differed from our DFT code by a mean 0.7% in both 173 reaction energies (0.01 eV) and 100 removal energies (0.03 eV).", "lowest_structure_in_r²SCAN+rVV10": "The added atoms lie on the surface, and break none of its back bonds.", "reaction_energies_eV (negative is downhill)": [{"reaction": "1/2 O₂(g) → O(surface)", "mean_from_the_starting_surface": {"r²SCAN+rVV10": -1.65, "RPBE": -1.2, "rev-vdW-DF2": -1.62, "HSE06": -1.54}, "methods_on_its_sign": "they agree"}, {"reaction": "O(g) → O(surface)", "mean_from_the_starting_surface": {"r²SCAN+rVV10": -4.49, "RPBE": -4.1, "rev-vdW-DF2": -4.7, "HSE06": -4.25}, "methods_on_its_sign": "they agree"}, {"reaction": "H₂O(g) → O(surface) + H₂(g)", "mean_from_the_starting_surface": {"r²SCAN+rVV10": 0.83, "RPBE": 1.16, "rev-vdW-DF2": 0.8, "HSE06": 1.08}, "methods_on_its_sign": "they agree"}], "taking_off_an_atom": {"about": "The energy to take one atom of the surface into the gas, alone or with ligands from within 5 Å. PET-MAD-S ranked up to 12 unlike atoms that have enough within that reach, mostly with only their own and the nearest others, and DFT relaxed what the easiest of those left behind. That had no further search, so each value is an upper bound on its reaction's energy in this cell. A lone atom was taken from a modified site. Bonds and moves are net changes, since a like atom can drop into the hole. Only these products were tried.", "from_this_surface": [{"leaves_as": "CO(g)", "its_unpaired_electrons_in_r²SCAN+rVV10": 0, "energy_eV": {"r²SCAN+rVV10": 4.93, "RPBE": 4.03, "rev-vdW-DF2": 4.94, "HSE06": 4.96}, "methods_on_the_sign": "they agree", "bonds_cut": {"C–C": 3, "C–H": 1, "C–O": 1, "O–H": 1}, "net_bonds_gained_by_the_rest": {"C–H": 2}, "its_ligands": "It had none of its 1 ligand, and took 1 from other atoms.", "atoms_tried": 5, "largest_move_of_the_rest_Å": 1.3}], "from_the_starting_surface": [{"leaves_as": "CH(g)", "its_unpaired_electrons_in_r²SCAN+rVV10": 1, "energy_eV": {"r²SCAN+rVV10": 11.48, "RPBE": 10.68, "rev-vdW-DF2": 11.51, "HSE06": 11.79}, "methods_on_the_sign": "they agree", "bonds_cut": {"C–C": 3}, "its_ligands": "It had 1 of its 1 ligand already.", "atoms_tried": 2, "largest_move_of_the_rest_Å": 0.11}], "gave_no_value": ["C"]}, "the_modified_layer": {"about": "All in r²SCAN+rVV10, as means over each group. For the surface's own atoms, two numbers are the values before and after the modification. Bonds are judged by distance. A back bond joins two of the starting surface's atoms, other than H and terminal groups, and counts as broken once it's 25% longer or another atom has gone into it. ICOHP (more negative for a stronger covalent bond, and not a bond energy) and the bond order ICOBI come from our DFT code's own, still provisional projection, and compare only between bonds of the same elements. Bader's charges are left out where their basins are in doubt. Löwdin's depend on the projection, and show only trends.", "added_atoms": [{"atoms": "1 O, bonded to 1 C and 1 H", "height_over_those_Å": 0.54, "Bader_charge_e": -1.12, "Löwdin_charge_e": -0.54, "O–C": {"length_Å": 1.436, "ICOHP_eV": -11.43, "ICOBI": 0.93}, "O–H": {"length_Å": 0.962, "ICOHP_eV": -9.57, "ICOBI": 0.82}}], "lowest_and_highest_added_atom_over_the_starting_top_Å": [0.35, 0.35], "mean_distance_to_the_nearest_like_added_atom_Å": {"O": 10.06}, "the_surface's_atoms": [{"atoms": "1 C, bonded to 1 O of the added atoms", "rise_Å": 0.02, "Bader_charge_e": [0.02, 0.48], "change_of_Löwdin_charge_e": 0.36, "back_bonds_an_atom": {"before": 3.0, "kept": 3.0}, "kept_back_bonds": {"to": "C", "length_Å": [1.532, 1.539], "ICOHP_eV": [-10.78, -10.71], "ICOBI": [0.967, 0.942]}}], "broken_back_bonds_in_the_cell": 0}, "levels_eV": {"about": "The edges are the highest filled and lowest empty levels on the mesh, from the vacuum over the top face. The whole slab's are often states of its untreated back, so the upper half's take only levels with a third or more of their weight above about the starting slab's middle, and can jump by 1 eV or more as a level crosses that share. They are a thin slab's, which may be surface states, and aren't the bulk's ionisation energy or electron affinity.", "edges": {"r²SCAN+rVV10": {"before": {"whole_slab": [-3.81, -0.7], "upper_half": [-3.81, -0.7]}, "after": {"whole_slab": [-3.94, -0.8], "upper_half": [-3.94, -0.8]}}, "HSE06": {"before": {"whole_slab": [-4.24, -0.72], "upper_half": [-4.24, -0.72]}, "after": {"whole_slab": [-4.38, -0.83], "upper_half": [-4.38, -0.59]}}}, "rise_of_the_vacuum_level_over_the_held_atoms'_potential": {"r²SCAN+rVV10": 0.13, "RPBE": 0.13, "rev-vdW-DF2": 0.12, "HSE06": 0.15}}, "other_structures": {"others_that_r²SCAN+rVV10_relaxed_to_within_0.01_to_0.2_eV_a_cell": 0}, "structure": {"about": "Relaxed in r²SCAN+rVV10, in Cartesian Å, and without its 48 deepest atoms.", "cell": [[10.062, 0.0, 0.0], [-5.031, 8.714, 0.0], [0.0, 0.0, 26.0]], "added": ["O 1.26 0.64 9.15"], "others": ["H 1.25 1.53 9.50", "H 0.00 7.26 8.81", "H 1.26 5.08 8.81", "H 2.52 7.26 8.81", "H -2.51 7.26 8.81", "H 5.03 7.26 8.81", "H 3.78 0.72 8.81", "H 8.80 0.72 8.81", "H 6.29 5.08 8.81", "H 6.29 0.73 8.81", "H 7.55 2.90 8.81", "H 2.54 2.93 8.81", "H 3.78 5.08 8.81", "H 5.03 2.90 8.81", "H -1.26 5.08 8.81", "H -0.02 2.93 8.81", "C 1.26 0.72 7.72", "C 5.03 7.26 7.71", "C -2.51 7.26 7.71", "C 3.78 0.72 7.71", "C 8.80 0.72 7.71", "C 0.00 7.26 7.70", "C 2.52 7.26 7.70", "C 6.29 5.08 7.70", "C 1.26 5.08 7.70", "C 6.29 0.73 7.70", "C 3.77 5.08 7.70", "C 5.03 2.90 7.70", "C 7.55 2.90 7.70", "C -1.26 5.08 7.70", "C 2.52 2.91 7.70", "C 0.00 2.91 7.70", "C 0.00 1.45 7.22", "C 2.52 1.45 7.22", "C -3.77 7.98 7.22", "C 3.77 7.99 7.21", "C -1.26 7.99 7.21", "C 1.26 7.99 7.21", "C 2.52 5.81 7.21", "C 0.00 5.81 7.21", "C 6.29 3.63 7.21", "C 1.26 3.63 7.21", "C 5.03 1.45 7.21", "C 5.03 5.81 7.21", "C 7.55 1.45 7.21", "C -2.52 5.81 7.21", "C 3.78 3.63 7.21", "C -1.26 3.63 7.21", "C -3.77 7.99 5.67", "C 2.51 1.45 5.67", "C 0.00 1.45 5.67", "C -1.26 7.99 5.67", "C 3.77 7.99 5.67", "C 5.03 5.81 5.67", "C 1.26 7.99 5.67", "C -2.52 5.81 5.67", "C 0.00 5.81 5.67", "C 2.52 5.81 5.67", "C 5.03 1.45 5.67", "C 7.55 1.45 5.67", "C 1.26 3.63 5.67", "C 6.29 3.63 5.67", "C 3.77 3.63 5.67", "C -1.26 3.63 5.67", "C -3.77 6.54 5.16", "C -5.03 8.71 5.16", "C -2.52 8.71 5.16", "C 1.26 2.18 5.16", "C 3.77 2.18 5.16", "C 8.80 2.18 5.16", "C 1.26 6.54 5.16", "C 0.00 8.71 5.16", "C 3.77 6.54 5.16", "C 2.52 8.71 5.16", "C -1.26 6.54 5.16", "C 2.52 4.36 5.15", "C 0.00 4.36 5.15", "C 6.29 2.18 5.15", "C 5.03 4.36 5.15", "C 7.55 4.36 5.15"]}, "beyond_DFT": {"method": "The RPA is exact exchange and the random-phase approximation's correlation on PBEsol's orbitals, in our DFT code, as single points without spin on the r²SCAN+rVV10 structures, and rSE adds renormalised single excitations. The slabs have one shifted k-point, or 2×2 where that needed a large correction, and 10 Å or more of vacuum, and the response a cutoff of 200 eV, with our DFT code's own corrections for the mesh and that cutoff. A 2×2 mesh moved three such energies by at most 2%, and six with large corrections by 1 to 22% (about 0.02 eV at most). 400 eV moved three on Si(100) by about 1%. These values haven't been checked against measurements.", "k_mesh": "1×1", "reaction": "H₂O(g) → O(surface) + H₂(g)", "mean_from_the_starting_surface_eV": {"RPA": 0.88, "RPA+rSE": 0.72}}, "second_code": {"method": "r²SCAN+rVV10 single points on the same structures, in our DFT code and in VASP (600 eV), in eV. Both use one k-point, so they compare the codes and aren't converged values.", "1/2 O₂(g) → O(surface)": {"our DFT code": -1.65, "VASP": -1.67}, "taking off CO(g)": {"our DFT code": 5.13, "VASP": 5.16}}, "run_times": ["r²SCAN+rVV10 relaxation of the starting surface in our DFT code, with other functionals' single points (128 atoms): 671 s on 16 vCPUs (AMD EPYC 9755).", "r²SCAN+rVV10 relaxations of a gas in our DFT code, with other functionals' single points, 6 runs (1 to 3 atoms): 29 to 1,543 s each on 8 vCPUs (AMD EPYC).", "relaxations with the treatment undone, on the learned potential PET-MAD-S (1.6): 47 s on 16 vCPUs (Intel Xeon 6975P-C).", "r²SCAN+rVV10 relaxations of the surfaces that products leave behind, in our DFT code, with other functionals' single points, 3 runs (126 to 128 atoms): 337 to 3,069 s each on 16 vCPUs (Intel Xeon, Intel Xeon 6975P-C).", "HSE06 single points in our DFT code, from r²SCAN+rVV10's states, 2 runs (128 to 129 atoms): 55 to 67 s each on one H100.", "a look for atoms to remove, on the learned potential PET-MAD-S (1.6): 130 s on 16 vCPUs (AMD EPYC 9755).", "basin hopping on the learned potentials PET-MAD-XS and PET-MAD-S (1.6), 2 runs (129 atoms): 1,547 to 1,658 s each on 16 vCPUs (AMD EPYC).", "r²SCAN+rVV10 relaxations of a coverage's candidates in our DFT code, with other functionals' single points (129 atoms): 1,124 s on 16 vCPUs (Intel Xeon).", "single point with r²SCAN+rVV10 in our DFT code, 3 runs (127 to 129 atoms): 67 to 110 s each on 16 vCPUs (AMD EPYC, Intel Xeon Platinum 8488C).", "the RPA on PBEsol's orbitals, in our DFT code, 4 runs (2 to 129 atoms): 11 to 26 s each on one H100."]}